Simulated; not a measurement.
{"formula": "Mg30CdZnO32", "space_group": "P4/mmm", "property": "lattice thermal conductivity", "of": {"temperature_K": 600}, "method": {"name": "the phonons' Boltzmann equation with three-phonon, four-phonon and isotope scattering, and wave-like tunnelling between branches, on forces from r²SCAN", "program": "The DFT code, phono3py 4.13 and FourPhonon 1.3, with our own scripts for the force constants", "known_error": "In our test of r²SCAN near 300 K on 44 crystals that are bonded in three dimensions, it lay typically 13% above single crystals' measured values and 50% above polycrystals', and one in ten was off by a factor of 2."}, "notes": ["Mg and Cd are ordered here on sites with like surroundings, over which a real sample may mix them at random. The conductivity is the ordered model's. Scattering by disorder is left out, so the disordered alloy's may be several times lower, above all where it mixes unlike masses.", "The conductivity is a mean over directions, for the perfect lattice as it is at 0 K, whether or not that survives to this temperature.", "The force constants were fitted to the forces in 22 randomly displaced supercells, with Born charges found by perturbation theory with r²SCAN.", "The strongest bonds set the cubic forces' share, which says little of a loosely held atom.", "The carriers' medians are weighted by the heat that each mode carries, and that of the free path needn't be the product of the other two. These medians follow whichever modes still carry the heat, so more scattering can raise them.", "Branches are counted from the lowest at each wavevector.", "The phonons' mesh has 125 wavevectors, and a listed mode's share of the heat is that of all its equivalent wavevectors together. The modes nearest Γ also stand for the longer waves that the mesh misses, so their shares, and those of the lowest frequencies, depend on the mesh.", "Tunnelling between branches is in the conductivity, and is left out of the shares of the heat and of the medians.", "This cell is nearly made up of copies of a smaller one, whose branches it folds together, so tunnelling's share isn't settled. In our test, on structures that a learned potential relaxed and with its forces, practically pure MgO, Si and AlN in cells of 16 to 64 atoms got 11 to 25% less conductivity than in their own cells, and up to 22% of it counted as tunnelling, against under 1%.", "An element's sites are numbered in the order in which the structure lists them.", "Wavevectors q are in the reciprocal axes of the conventional cell.", "The remaining notes are on the crystal's structure and ground state.", "The gap in r²SCAN is typically 20 to 30% too narrow, by our tests."], "structure": {"cell": {"a": 8.455, "c": 8.458}, "sites": [["Mg", "1a", 0, 0, 0], ["Mg", "1c", 0.5, 0.5, 0], ["Mg", "2e", 0, 0.5, 0.5], ["Mg", "2f", 0, 0.5, 0], ["Mg", "4j", 0.2502, 0.2502, 0], ["Mg", "4k", 0.2524, 0.2524, 0.5], ["Mg", "8s", 0.2524, 0, 0.2477], ["Mg", "8t", 0.2503, 0.5, 0.2498], ["Cd", "1b", 0, 0, 0.5], ["Zn", "1d", 0.5, 0.5, 0.5], ["O", "2g", 0, 0, 0.2364], ["O", "2h", 0.5, 0.5, 0.2463], ["O", "4i", 0, 0.5, 0.248], ["O", "4l", 0.2519, 0, 0], ["O", "4m", 0.2635, 0, 0.5], ["O", "4n", 0.2503, 0.5, 0], ["O", "4o", 0.2492, 0.5, 0.5], ["O", "8r", 0.2499, 0.2499, 0.2505]], "relaxed_in": "r²SCAN", "starting_structure": "a calculated one from the Materials Project"}, "values": {"conductivity_W_per_m_K": 11, "conductivity_by_axis_W_per_m_K": {"a": 11, "b": 11, "c": 10}, "isotopically_pure_conductivity_W_per_m_K": 11, "conductivity_in_100_nm_grains_W_per_m_K": 6.6, "conductivity_by_axis_within_one_100_nm_grain_W_per_m_K": {"a": 6.7, "b": 6.7, "c": 6.4}, "frequency_below_which_heat_is_carried_in_100_nm_grains_cm-1": {"50%": 124, "90%": 375}, "percent_of_heat_by_the_lowest_three_branches_in_100_nm_grains": 52, "lattice_thermal_diffusivity_mm2_per_s": 2.6, "isochoric_heat_capacity_MJ_per_m3_K": 4.06, "heat_carriers": {"median_free_path_nm": 120, "median_speed_km_per_s": 5.9, "median_lifetime_ps": 21, "percent_of_heat_capacity_that_carries_half_the_heat": 0.11}, "frequency_below_which_heat_is_carried_cm-1": {"50%": 68, "90%": 300}, "percent_of_heat_by_frequency_cm-1": {"0 to 50": 37, "50 to 100": 24, "100 to 150": 16, "150 to 200": 2, "200 to 250": 6, "250 to 300": 5, "300 to 350": 4, "350 to 400": 2, "over 400": 4}, "percent_of_heat_by_branch": {"1": 25, "2": 42, "3": 9, "4": 1, "5": 1, "6": 0, "7 to 192": 23}, "modes_that_carry_the_most_heat": [{"branch": 1, "at": "q = (1/5, 0, 0)", "equivalent_wavevectors": 4, "frequency_cm-1": 48, "speed_km_per_s": 5.9, "lifetime_ps": 74, "percent_of_heat": 12.9}, {"branch": 2, "at": "q = (1/5, 0, 0)", "equivalent_wavevectors": 4, "frequency_cm-1": 48, "speed_km_per_s": 5.9, "lifetime_ps": 71, "percent_of_heat": 12.4}, {"branch": 2, "at": "q = (1/5, 0, 1/5)", "equivalent_wavevectors": 8, "frequency_cm-1": 68, "speed_km_per_s": 5.9, "lifetime_ps": 34, "percent_of_heat": 9.9}, {"branch": 1, "at": "q = (0, 0, 1/5)", "equivalent_wavevectors": 2, "frequency_cm-1": 48, "speed_km_per_s": 5.9, "lifetime_ps": 68, "percent_of_heat": 5.8}, {"branch": 2, "at": "q = (0, 0, 1/5)", "equivalent_wavevectors": 2, "frequency_cm-1": 48, "speed_km_per_s": 5.9, "lifetime_ps": 68, "percent_of_heat": 5.8}, {"branch": 2, "at": "q = (1/5, 1/5, 0)", "equivalent_wavevectors": 4, "frequency_cm-1": 68, "speed_km_per_s": 5.9, "lifetime_ps": 33, "percent_of_heat": 4.9}, {"branch": 3, "at": "q = (1/5, 0, 1/5)", "equivalent_wavevectors": 8, "frequency_cm-1": 102, "speed_km_per_s": 8.4, "lifetime_ps": 5.0, "percent_of_heat": 3.0}, {"branch": 3, "at": "q = (1/5, 0, 0)", "equivalent_wavevectors": 4, "frequency_cm-1": 69, "speed_km_per_s": 8.6, "lifetime_ps": 4.6, "percent_of_heat": 1.7}], "heat_capacity_weighted_anharmonic_linewidth_percent_of_frequency": 2.5, "cubic_forces_at_classical_thermal_displacements_percent_of_harmonic": 17, "four_phonon_percent_of_heat_carrying_phonons_scattering": 7, "tunnelling_percent_of_conductivity": null}, "ground_state": {"method": "r²SCAN", "program": "dft", "energy_above_hull_meV_per_atom": 17, "magnetic_order": "none"}, "notes_on_the_results": {"notes": ["The conductivity would be 8% higher without four-phonon scattering, and unchanged in the relaxation-time approximation.", "Our own correction for the longest sound waves, which phono3py's mesh samples poorly, gives 18% of the conductivity.", "The grains' walls are taken to scatter every phonon. The conductivity in grains includes 2.5 W/(m K) of tunnelling, which was calculated again with the walls' scattering added to the modes' widths. The values by axis within one grain include tunnelling.", "Tunnelling isn't calculated again for the mean values without four-phonon scattering and with one isotope of each element, but is held at 2.5 W/(m K).", "By the fitted force constants, the lowest optical mode at Γ is 140 cm⁻¹, moving the atoms mostly along c, with 60% of its kinetic energy on Cd, 23% on Zn and 10% on Mg; and the lowest mode of the waves that double the cell, at Z, is 106 cm⁻¹, moving the atoms mostly perpendicular to c, with 36% of its kinetic energy on Cd, 31% on Mg (10% on Mg6), 21% on O and 12% on Zn. A mode can be low because its atoms are heavy, so these shares needn't show which atom is held most loosely.", "A separate calculation of its harmonic spectrum, by frozen waves, found no imaginary mode at its own wavevectors."]}, "run_times": {"this_property": ["Drawing of randomly displaced supercells: 5 s on 4 vCPUs (AMD EPYC).", "r²SCAN single point, 26 runs: from 14 s (192 atoms, 2 k-points) to 61 s (320 atoms, 4 k-points) on 16 vCPUs, summing to 13 min.", "r²SCAN DFPT permittivity and Born charges with their ground state (64 atoms, 3×3×3 k-mesh, further k-points of its own for the field's response): 51 s on 16 vCPUs (AMD EPYC).", "phono3py and FourPhonon, phonon Boltzmann transport with three-phonon scattering and randomly sampled four-phonon processes, after a fit of force constants to given forces (64 atoms, 125 three-phonon q-points): 13 min on 16 vCPUs (Intel Xeon).", "Together these used 7.0 vCPU-hours."]}}